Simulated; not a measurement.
{"formula": "MnAlSi", "space_group": "Pnma", "property": "Raman spectrum", "method": {"name": "harmonic modes at Γ, from force constants, Born charges and Raman tensors by perturbation theory in r²SCAN, with Placzek's formula for a powder's areas at 532 nm and 300 K, off resonance", "program": "The DFT code, with our own scripts for the modes, their symmetries and their areas", "known_error": "In our tests on 40 insulators, half of 110 measured Raman lines were met within 1.4%, and nine in ten within 7%; the line of largest area was the one that is measured strongest in 8 of 10 crystals (whose spectra we took from memory), and no efficiency was set against a measured one."}, "notes": ["Strongest means of largest area. Widths aren't calculated, and a narrow line may stand taller.", "Only a few kinds of bond are examined in naming a mode's motion, so it may also stretch others.", "The remaining notes are on the crystal's structure and ground state.", "In an intermetallic compound, boride, carbide or silicide of a transition metal, the gap in r²SCAN can be too wide as well as too narrow."], "caution": "Some of these results are doubtful; see the notes after them.", "values": {"lines_allowed_by_symmetry": 18, "strongest_line_cm-1": 519, "strongest_line_percent_of_area": 59, "strongest_line_efficiency_1e-9_per_cm_per_sr": 3500, "total_efficiency_1e-9_per_cm_per_sr": 6000, "lines": [{"frequency_cm-1": 175, "symmetry": "Ag", "area_percent_of_strongest": 6, "kinetic_energy_and_motion": "Mn 38%, Al 32%, Si 30%"}, {"frequency_cm-1": 229, "symmetry": "B2g", "area_percent_of_strongest": "<1", "kinetic_energy_and_motion": "Mn 72%, Si 19%; stretches Mn–Si"}, {"frequency_cm-1": 230, "symmetry": "Ag", "area_percent_of_strongest": "<1", "kinetic_energy_and_motion": "Mn 80%, Al 16%"}, {"frequency_cm-1": 238, "symmetry": "B1g", "area_percent_of_strongest": "<1", "kinetic_energy_and_motion": "Mn 87%"}, {"frequency_cm-1": 253, "symmetry": "B3g", "area_percent_of_strongest": 1, "kinetic_energy_and_motion": "Mn 91%"}, {"frequency_cm-1": 275, "symmetry": "B1g", "area_percent_of_strongest": "<1", "kinetic_energy_and_motion": "Si 82%, Al 17%; stretches Mn–Si"}, {"frequency_cm-1": 279, "symmetry": "Ag", "area_percent_of_strongest": 2, "kinetic_energy_and_motion": "Mn 63%, Si 24%"}, {"frequency_cm-1": 298, "symmetry": "B3g", "area_percent_of_strongest": "<1", "kinetic_energy_and_motion": "Si 82%; stretches Mn–Si"}, {"frequency_cm-1": 325, "symmetry": "B2g", "area_percent_of_strongest": "<1", "kinetic_energy_and_motion": "Al 43%, Mn 40%, Si 17%"}, {"frequency_cm-1": 335, "symmetry": "Ag", "area_percent_of_strongest": 26, "kinetic_energy_and_motion": "Si 79%; stretches Mn–Si"}, {"frequency_cm-1": 347, "symmetry": "B2g", "area_percent_of_strongest": 1, "kinetic_energy_and_motion": "Mn 48%, Al 48%"}, {"frequency_cm-1": 366, "symmetry": "B2g", "area_percent_of_strongest": "<1", "kinetic_energy_and_motion": "Si 82%; stretches Mn–Si"}, {"frequency_cm-1": 378, "symmetry": "B3g", "area_percent_of_strongest": 3, "kinetic_energy_and_motion": "Al 83%; stretches Al–Si"}, {"frequency_cm-1": 384, "symmetry": "B1g", "area_percent_of_strongest": "<1", "kinetic_energy_and_motion": "Al 74%; stretches Al–Si and Mn–Si"}, {"frequency_cm-1": 425, "symmetry": "Ag", "area_percent_of_strongest": 29, "kinetic_energy_and_motion": "Al 69%, Si 24%"}, {"frequency_cm-1": 435, "symmetry": "B2g", "area_percent_of_strongest": "<1", "kinetic_energy_and_motion": "Si 55%, Mn 27%, Al 18%; stretches Mn–Si and Al–Si"}, {"frequency_cm-1": 519, "symmetry": "Ag", "area_percent_of_strongest": 100, "kinetic_energy_and_motion": "Al 61%, Si 38%; stretches Al–Si"}, {"frequency_cm-1": 520, "symmetry": "B2g", "area_percent_of_strongest": "<1", "kinetic_energy_and_motion": "Al 71%, Si 23%; stretches Al–Si and Mn–Si"}], "optical_modes_by_where_symmetry_allows_them": {"Raman": "6Ag + 3B1g + 6B2g + 3B3g", "infrared": "5B1u + 2B2u + 5B3u", "neither Raman nor infrared": "3Au"}, "mean_electronic_permittivity": 19.3}, "structure": {"cell": {"a": 6.014, "b": 3.022, "c": 7.819}, "sites": [["Mn", "4c", 0.1238, 0.25, 0.2446], ["Al", "4c", 0.1275, 0.25, 0.5877], ["Si", "4c", 0.1246, 0.25, 0.9047]], "relaxed_in": "r²SCAN", "starting_structure": "a calculated one from the Open Quantum Materials Database"}, "ground_state": {"method": "r²SCAN", "program": "dft", "energy_above_hull_meV_per_atom": 62, "magnetic_order": "none"}, "notes_on_the_results": {"notes": ["In the vibration at 519 cm⁻¹, with the largest move of an atom taken as 0.1 Å, the first-order changes of length include −0.05 to +0.07 Å for Mn–Si (2.42 to 2.66 Å long, and changing most at 2.66) and −0.06 to +0.10 Å for Mn–Al (2.46 to 2.68 Å long, and changing most at 2.68).", "With a least direct gap of only 1.07 eV in r²SCAN, the Raman strengths are rough, and in our test a gap of 1.2 eV gave ZnO the wrong strongest line. They grow fast as a gap narrows, so any error in the gap shows in them, and a laser of 2.33 eV that is near the real gap, or above it, gives other strengths, by resonance.", "A separate calculation of its harmonic spectrum, by frozen waves, found no imaginary mode at its own wavevectors.", "The remaining notes are on the crystal's structure and ground state.", "The crystal lies 62 meV per atom above another structure of this formula, one from our own calculations in space group P4/nmm."]}, "run_times": {"this_property": ["r²SCAN DFPT Γ-point phonons, permittivity and Born charges with their ground state (12 atoms, 168 k-points, further k-points of its own for the field's response): 36 s on 16 vCPUs (AMD EPYC).", "r²SCAN DFPT Raman tensors and χ⁽²⁾ with their ground state (12 atoms, 96 k-points, 200-point k-mesh for the density and further k-points of its own for the field's response): 1.9 min on 16 vCPUs (Intel Xeon).", "Together these used 41 vCPU-minutes."]}}